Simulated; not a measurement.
{"formula": "FeSn2", "space_group": "I4/mcm", "property": "surface energy and work function", "of": {"face": "(1 1 0)", "termination": "half a plane of Sn, with Sn at 1.50 Å beneath it as cut"}, "method": {"name": "r²SCAN on a slab", "program": "dft", "known_error": "In our r²SCAN tests on four faces of Fe and Ni, work functions were 0.25 to 1.0 eV too low, and Fe's mean surface energy matched measurement; other magnets' are untested."}, "notes": ["The slab was started in the crystal's magnetic order, and no other was tried at the face.", "The surface stress is rough: in our test on one face of a metal, it went from 0.8 to 1.9 N/m with the mesh and the thickness.", "The moments are sizes, for each element's outermost atoms, however deep those lie. Each is within a sphere whose radius is about 0.4 of its atom's shortest bond, so a change in that bond at the face changes the value by that alone.", "The cut leaves half of one plane on each side, and a face that ends in a whole plane can have very different values.", "The cut breaks 44.5 Sn–Sn (3.00 to 3.50 Å) and 16.2 Fe–Sn (2.81 Å) bonds per nm², for the two new faces together.", "The slab is bare and stoichiometric. A learned potential (PET-OMat) chose its cut and starting positions, from which r²SCAN relaxed it. A reconstruction may have been missed, and no other thickness was tried.", "The values leave out spin–orbit coupling.", "The remaining notes are on the crystal's structure and ground state.", "r²SCAN puts the magnetic metals Cr, Fe and Co too low in energy beside many of their compounds, so one that has been made can seem unstable, most of all where that element is among its competing phases. r²SCAN puts grey tin, the reference for Sn, about 0.1 eV per atom too far below white tin, the metal (against the real difference in Mehl et al., arXiv:2010.07168). So a metal's formation energy can be about 0.1 eV too high for each Sn atom, as our fit to measured intermetallics also finds, with a wide scatter. That changes its energy above the hull only where elemental Sn is a competing phase.", "r²SCAN can give a metal moments that are too large, or that the real one lacks, and can choose the wrong order."], "values": {"surface_energy_J_per_m2": 0.85, "work_function_eV": 4.46, "tensile_surface_stress_averaged_over_directions_N_per_m": 2.0, "outer_atoms_move_out_from_slab_middle_A": {"Sn": -0.05}, "moment_within_spheres_of_topmost_atoms_μB": {"Fe": 2.73}, "their_moment_within_spheres_in_the_crystal_μB": {"Fe": 2.5}}, "structure": {"cell": {"a": 6.589, "c": 5.311}, "sites": [["Fe", "4a", 0, 0, 0.25], ["Sn", "8h", 0.1611, 0.6611, 0]], "relaxed_in": "r²SCAN", "starting_structure": "a measured one from the Crystallography Open Database", "slab": {"atoms": 36, "thickness_A": 14.0, "surface_cell": {"a": 5.31, "b": 9.32, "gamma": 90.0}}}, "ground_state": {"method": "r²SCAN", "program": "dft", "energy_above_hull_meV_per_atom": 124, "magnetic_order": "antiferromagnetic"}, "notes_on_the_results": {"notes": ["Another cut of this face gives 0.78 J/m², as the mean of its two sides."]}, "run_times": {"this_property": ["The learned potential PET-OMat, first guess at the structure, which DFT may not use (12 atoms): 8 s on 4 vCPUs (Intel Xeon).", "The learned potential PET-OMat, screening and relaxations of candidate slabs, 3 runs (at most 96 atoms): from 31 s (1 face) to 1.9 min (13 faces) on 16 vCPUs, summing to 3.0 min.", "r²SCAN relaxation in a fixed cell, 4 runs (spin-polarised, cell with vacuum): from 4.8 min (24 atoms, 42 k-points, 5 steps) to 26 min (36 atoms, 28 k-points, 7 steps) on 16 vCPUs, summing to 57 min.", "r²SCAN single point, 7 runs (spin-polarised): from 44 s (12 atoms, 990 k-points) to 9.5 min (36 atoms, 66 k-points, cell with vacuum) on 16 vCPUs (AMD EPYC), summing to 34 min.", "Together these used 25 vCPU-hours.", "These runs were for 4 cuts of its faces together."]}}